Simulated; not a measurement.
{"series": "Loss of L from W(CO)5L as a neutral molecule, in the gas", "what_changes": "the ligand L", "about": "These values are gathered from the members' own records, and the series may have further members that aren't given here. A pair of members is compared in the methods that have both. The methods disagree on it if two put it in opposite orders, each by more than any stated margin, and it's otherwise too close to tell if one is within that margin. Signs are counted likewise. A percentage is null where the mean size is within the margin. Agreement between methods doesn't show that they're right.", "quantities": [{"quantity": "the reaction's enthalpy at 298 K, in kJ/mol", "methods_and_checks": ["Single points, in Gaussian bases, on PBE0-D3(BJ) structures, with shared vibrational and spin–orbit terms. CCSD(T) is in a triple-zeta basis, with MP2's correction to quadruple zeta. A member may never have been made. The check that follows covers only the members that are marked as within it. On 25 measured binding enthalpies of neutral ligands (mostly CO on transition metals, and amines and ethers on group 13), ωB97M-V is off by a mean of 13 kJ/mol (12%), and misses the marks that were set beforehand."], "members": [{"member": "W(C2H4)(CO)5 (L = C2H4, ethylene)", "note": "It's within the check.", "ωB97M-V": 144.3, "PBE0-D3(BJ)": 142.6, "r²SCAN-D4": 138.6, "ωB97M(2)": 153.2, "CCSD(T)": 140.7}, {"member": "W(vtms)(CO)5 (L = vtms, vinyltrimethylsilane)", "note": "It's within the check.", "ωB97M-V": 149.7, "PBE0-D3(BJ)": 147.0, "r²SCAN-D4": 141.8, "ωB97M(2)": 161.5, "CCSD(T)": 150.1}, {"member": "W(C2Me2)(CO)5 (L = C2Me2, 2-butyne)", "note": "It's within the check.", "ωB97M-V": 131.3, "PBE0-D3(BJ)": 130.9, "r²SCAN-D4": 129.4, "ωB97M(2)": 141.3, "CCSD(T)": 132.1}, {"member": "W(CO)5(N2) (L = N2, dinitrogen)", "note": "It's within the check.", "ωB97M-V": 92.7, "PBE0-D3(BJ)": 104.8, "r²SCAN-D4": 109.1, "ωB97M(2)": 103.0, "CCSD(T)": 94.7}, {"member": "W(CO)5(CNMe) (L = CNMe, methyl isocyanide)", "note": "It's within the check.", "ωB97M-V": 202.0, "PBE0-D3(BJ)": 217.4, "r²SCAN-D4": 214.8, "ωB97M(2)": 216.2, "CCSD(T)": 205.6}, {"member": "W(CO)5(PF3) (L = PF3, trifluorophosphine)", "note": "It's within the check.", "ωB97M-V": 181.5, "PBE0-D3(BJ)": 185.0, "r²SCAN-D4": 178.7, "ωB97M(2)": 192.0, "CCSD(T)": 182.6}, {"member": "W(CO)5(PH3) (L = PH3, phosphine)", "note": "It's within the check.", "ωB97M-V": 161.8, "PBE0-D3(BJ)": 169.6, "r²SCAN-D4": 159.3, "ωB97M(2)": 173.1, "CCSD(T)": 163.1}, {"member": "W(CO)5(PMe3) (L = PMe3, trimethylphosphine)", "note": "It's within the check.", "ωB97M-V": 218.8, "PBE0-D3(BJ)": 228.7, "r²SCAN-D4": 218.9, "ωB97M(2)": 231.8, "CCSD(T)": 221.4}, {"member": "W(CO)5(PEt3) (L = PEt3, triethylphosphine)", "note": "It's within the check.", "ωB97M-V": 230.7, "PBE0-D3(BJ)": 239.4, "r²SCAN-D4": 228.2, "ωB97M(2)": 243.5, "CCSD(T)": 232.6}, {"member": "W(CO)5(NH3) (L = NH3, ammine)", "note": "It's within the check.", "ωB97M-V": 134.4, "PBE0-D3(BJ)": 138.4, "r²SCAN-D4": 138.0, "ωB97M(2)": 142.5, "CCSD(T)": 137.3}, {"member": "W(CO)5(NMe3) (L = NMe3, trimethylamine)", "note": "It's within the check.", "ωB97M-V": 147.6, "PBE0-D3(BJ)": 144.9, "r²SCAN-D4": 145.5, "ωB97M(2)": 162.4, "CCSD(T)": 157.7}, {"member": "W(CO)5(py) (L = py, pyridine)", "note": "It's within the check.", "ωB97M-V": 153.7, "PBE0-D3(BJ)": 158.4, "r²SCAN-D4": 159.7, "ωB97M(2)": 168.8, "CCSD(T)": 162.9}, {"member": "W(CO)5(NCMe) (L = NCMe, acetonitrile)", "note": "It's within the check. ", "ωB97M-V": 139.1, "PBE0-D3(BJ)": 149.0, "r²SCAN-D4": 150.1, "ωB97M(2)": 150.6, "CCSD(T)": 143.7}, {"member": "W(CO)5(OH2) (L = OH2, aqua)", "note": "It's within the check.", "ωB97M-V": 85.9, "PBE0-D3(BJ)": 85.1, "r²SCAN-D4": 89.8, "ωB97M(2)": 90.9, "CCSD(T)": 86.5}, {"member": "W(CO)5(thf) (L = thf, tetrahydrofuran)", "note": "It's within the check.", "ωB97M-V": 118.9, "PBE0-D3(BJ)": 117.4, "r²SCAN-D4": 121.0, "ωB97M(2)": 129.0, "CCSD(T)": 124.7}, {"member": "W(CO)5(SMe2) (L = SMe2, dimethyl sulfide)", "note": "It's within the check.", "ωB97M-V": 153.5, "PBE0-D3(BJ)": 159.6, "r²SCAN-D4": 154.8, "ωB97M(2)": 166.9, "CCSD(T)": 158.5}], "agreement": {"margin": 4.0, "all methods": {"on_each_member's_sign": {"agree": 16, "disagree": 0}, "on_each_pair's_order": {"agree": 106, "disagree": 3, "too_close_to_tell": 11}}, "PBE0-D3(BJ) against ωB97M-V": {"on_each_member's_sign": {"agree": 16, "disagree": 0}, "on_each_pair's_order": {"agree": 111, "disagree": 2, "too_close_to_tell": 7}, "mean_difference": 4.52, "mean_absolute_difference_as_percent_of_the_mean_size": 3.8, "mean_absolute_difference_in_changes_between_members_as_percent_of_their_mean_size": 14.8}, "r²SCAN-D4 against ωB97M-V": {"on_each_member's_sign": {"agree": 16, "disagree": 0}, "on_each_pair's_order": {"agree": 107, "disagree": 3, "too_close_to_tell": 10}, "mean_difference": 1.99, "mean_absolute_difference_as_percent_of_the_mean_size": 3.4, "mean_absolute_difference_in_changes_between_members_as_percent_of_their_mean_size": 16.8}, "ωB97M(2) against ωB97M-V": {"on_each_member's_sign": {"agree": 16, "disagree": 0}, "on_each_pair's_order": {"agree": 113, "disagree": 0, "too_close_to_tell": 7}, "mean_difference": 11.3, "mean_absolute_difference_as_percent_of_the_mean_size": 7.4, "mean_absolute_difference_in_changes_between_members_as_percent_of_their_mean_size": 6.7}, "CCSD(T) against ωB97M-V": {"on_each_member's_sign": {"agree": 16, "disagree": 0}, "on_each_pair's_order": {"agree": 110, "disagree": 0, "too_close_to_tell": 10}, "mean_difference": 3.02, "mean_absolute_difference_as_percent_of_the_mean_size": 2.3, "mean_absolute_difference_in_changes_between_members_as_percent_of_their_mean_size": 8.3}}}, {"quantity": "the length of the bond that breaks, in Å", "methods_and_checks": ["Relaxed in PBE0-D3(BJ), in the DFT code. On 33 measured gas-phase bond lengths, PBE0-D3(BJ) is off by a mean of 0.009 Å (0.5%), and passes the marks that were set beforehand."], "members": [{"member": "W(CO)5(N2) (L = N2, dinitrogen)", "PBE0-D3(BJ)": 2.115}, {"member": "W(CO)5(CNMe) (L = CNMe, methyl isocyanide)", "PBE0-D3(BJ)": 2.102}, {"member": "W(CO)5(PF3) (L = PF3, trifluorophosphine)", "PBE0-D3(BJ)": 2.37}, {"member": "W(CO)5(PH3) (L = PH3, phosphine)", "PBE0-D3(BJ)": 2.474}, {"member": "W(CO)5(PMe3) (L = PMe3, trimethylphosphine)", "PBE0-D3(BJ)": 2.495}, {"member": "W(CO)5(PEt3) (L = PEt3, triethylphosphine)", "PBE0-D3(BJ)": 2.506}, {"member": "W(CO)5(NH3) (L = NH3, ammine)", "PBE0-D3(BJ)": 2.329}, {"member": "W(CO)5(NMe3) (L = NMe3, trimethylamine)", "PBE0-D3(BJ)": 2.379}, {"member": "W(CO)5(py) (L = py, pyridine)", "PBE0-D3(BJ)": 2.276}, {"member": "W(CO)5(NCMe) (L = NCMe, acetonitrile)", "PBE0-D3(BJ)": 2.155}, {"member": "W(CO)5(OH2) (L = OH2, aqua)", "PBE0-D3(BJ)": 2.34}, {"member": "W(CO)5(thf) (L = thf, tetrahydrofuran)", "PBE0-D3(BJ)": 2.266}, {"member": "W(CO)5(SMe2) (L = SMe2, dimethyl sulfide)", "PBE0-D3(BJ)": 2.54}]}]}